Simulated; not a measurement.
{"property": "core-level binding energies and their shifts (XPS)", "surface": "Ir(111), with a quarter layer of O in fcc hollows (2×2)", "species": "ZrCl4 (zirconium tetrachloride), adsorbed whole. Its Zr is bonded to 1 Ir and 1 O of the surface; 2 of its Cl are each bonded to 1 Ir of the surface.", "structure_from": "r²SCAN+rVV10 in our DFT code relaxed it, after a search with a learned potential. It's the lowest structure found in which the adsorbate stays whole, and its reactions, which may lead lower, weren't searched for. In that functional it lies at -2.55 eV from the clean slab and the free adsorbate.", "series": ["Core levels after adsorption of compounds of Zr on Ir(111), with a quarter layer of O in fcc hollows (2×2), changing the ligands", "Core levels after adsorption of the compounds MCl4 on Ir(111), with a quarter layer of O in fcc hollows (2×2), changing the central atom M", "Core levels after adsorption of ZrCl4 on metals with adsorbed O, changing the metal, with its usual cover of O"], "slab": "The slab was cut from the bulk crystal, with 4 atomic layers. The lowest 2 are held at the bulk's places. Here its cell has 64 Ir, 4 O, Zr and 4 Cl in all, on 1.02 nm², which makes 0.98 of the added species per nm².", "definition": "A binding energy is the energy that takes one electron out of that atom's core shell, with the other electrons relaxed and the nuclei held, as in the main line of an X-ray photoelectron spectrum (XPS). It counts from the Fermi level. For a shift from a gas, the clean face's work function is added. A shift is this line less the other, so that a positive one is a higher binding energy. Its initial-state part is the change in the depth of the shell's Kohn–Sham level without a hole, and its final-state part is the rest, which is negative where the hole is better screened. Satellites, multiplets and vibrations are left out.", "method": "Plane-wave PAW DFT in VASP 6.6.1, in r²SCAN, RPBE and PBEsol, all on that one structure, with a cutoff of 450 eV, real-space projectors, Gaussian smearing of 0.15 eV, a shifted 3×3 mesh, and the Coulomb kernel cut off across the vacuum. The PAW files are Ir, O, Zr_sv and Cl_GW. Each energy is the difference of two self-consistent total energies, with and without the hole (ΔSCF). The hole is spherical and has no spin, and the rest of the core is frozen. The runs have no spin. The electron goes to the Fermi level. Our own classical correction, for a charge and its mirror image with the calculated dipole, takes out the repulsion of the hole's periodic images. Charges are Bader's, from critic2, and count the hole's own. They're only a rough guide to a shift, since a hole makes its atom's basin swell, and the border between two atoms of one element moves easily. So a species' gain of Bader electrons overstates what the hole draws from the slab, most of all where its atom is bonded to the surface. A bond here is a distance within about 0.4 Å of the sum of two covalent radii.", "scale": "The calculation gives only differences, so each functional is made to match one measured line of each element, which no shift depends on: Zr 3d5/2 at 178.8 eV from the Fermi level in zirconium (as given by the X-Ray Data Booklet); Cl 2p3/2 at 207.39 eV in HCl gas (as given by Beach, 1985); Ir 4f7/2 at 60.8 eV from the Fermi level in iridium (as given by the X-Ray Data Booklet); O 1s at 539.9 eV in H2O gas (as given by Ozaki et al., 2016).", "known_errors": "Our lab check was on faces of metals, clean and with atoms or small molecules. r²SCAN missed 19 measured shifts of the substrate's own top atoms by 0.07 eV on average, or 20% of their mean size (RPBE by 0.06 eV and PBEsol by 0.06 eV), and by 0.1 at most, and had the right sign in 15 of the 15 of 0.2 eV or more. It missed 34 binding energies by 0.20 eV on average, or 0.05% (RPBE by 0.26 eV and PBEsol by 0.27 eV), and by 0.7 at most. In a change of those from one species or surface to another it missed by 0.29 eV, or 23% of the changes' mean size. That met our own marks. It had no case like this one, with such a species on this sort of substrate, so these values' errors may be larger. A transition metal's own line in a compound is less sure: r²SCAN missed 6 measured shifts of Ti, Cr, Fe and Co between gases by 0.45 eV on average, or 18% (HSE06 by 0.30 eV). The scale of Zr is set in a metallic crystal, and carries over to other materials less well. On such scales r²SCAN's binding energies of gases were off from measurements by -0.1 to +0.1 eV for Sn, -1.2 to -0.3 eV for Ti, -1.1 to -0.3 eV for Cr, +0.3 to +0.4 eV for Fe and +0.2 to +0.9 eV for Co (at most 0.3%), and no other element was tested. A distance between such a line and another element's has that error too, and shifts between like compounds should be surer. On the molecules by which we chose the PAW files, r²SCAN's shifts differed on average from those of all-electron PySCF, whose whole core relaxes, by 0.05 eV for Zr (2%; 4 molecules; 0.05 eV in the final-state part alone), 0.09 eV for Cl (3%; 7 molecules; 0.03 eV in the final-state part alone) and 0.03 eV for O (2%; 8 molecules; 0.05 eV in the final-state part alone). No all-electron calculation has tested the frozen core of Ir. In tests on Al, Cu or Ru, a line moved by 0.02 eV on average and 0.07 at most with the holes twice as far apart, at the same coverage (6 holes, in PBEsol); by 0.01 eV on average and 0.02 at most with a finer k-mesh (6 holes, in PBEsol); by 0.04 eV on average and 0.14 at most with a cutoff of 600 eV and exact projectors (6 holes, in r²SCAN). At the top of a tall species the holes' distance moved one by 0.11 eV. No thicker slab of a metal was tested. No shift of a surface species from a free molecule was checked against measurements, and such a one also has the error of the face's vacuum level. The lines are for this coverage, and include the field of the species in the other cells. In three PBEsol tests outside metals, a quarter of the coverage moved a line by 0.14 to 0.37 eV, or 14 to 27% of the species' change to the vacuum level. A line also depends on its structure: bonds 0.02 Å shorter moved one molecule's Hf 4f by 0.22 eV.", "substrate": {"about": "Its own lines are of a hole in a supercell of 64 atoms of the bulk crystal, at the slab's calculated lattice. The scales' crystals have lattices of their own, so even a pure metal's line can differ a little from the one that sets its scale.", "binding_energy_eV": {"Ir 4f7/2": {"r²SCAN": 60.81, "RPBE": 60.81, "PBEsol": 60.81}}, "clean_face's_work_function_eV": {"r²SCAN": 5.71, "RPBE": 5.47, "PBEsol": 5.73}, "work_function_with_the_species_in_r²SCAN_eV": 6.06}, "lines": [{"line": "Zr 3d5/2", "atom": "Zr1", "which_is": "Zr in ZrCl4, bonded to 4 Cl, and to O and Ir of the surface", "atoms_like_it_with_itself": 1, "bond_lengths_ang": {"Cl": [2.33, 2.36, 2.57, 2.57], "surface O": [2.16], "surface Ir": [2.8]}, "height_over_the_clean_face's_outermost_heavy_atom_ang": 1.6, "binding_energy_eV": {"r²SCAN": 181.04, "RPBE": 180.85, "PBEsol": 180.74}, "shifts": [{"from": "free ZrCl4's Zr bonded to 4 Cl", "eV": {"r²SCAN": -2.59, "RPBE": -2.68, "PBEsol": -2.48}, "initial-state_part_in_r²SCAN_eV": 0.06, "final-state_part_in_r²SCAN_eV": -2.65}], "in_r²SCAN": {"bader_charge_without_and_with_the_hole_e": [2.35, 2.12], "species'_gain_of_bader_electrons_with_the_hole": 0.95, "correction_for_the_hole's_images_already_included_eV": -0.01}}, {"line": "Cl 2p3/2", "atom": "Cl2", "which_is": "Cl in ZrCl4, bonded to Zr, and to Ir of the surface", "atoms_like_it_with_itself": 2, "bond_lengths_ang": {"Zr": [2.57], "surface Ir": [2.43]}, "height_over_the_clean_face's_outermost_heavy_atom_ang": 1.2, "binding_energy_eV": {"r²SCAN": 198.22, "RPBE": 198.29, "PBEsol": 198.33}, "shifts": [{"from": "free ZrCl4's Cl bonded to Zr", "eV": {"r²SCAN": -2.07, "RPBE": -2.13, "PBEsol": -1.95}, "initial-state_part_in_r²SCAN_eV": 0.48, "final-state_part_in_r²SCAN_eV": -2.55}], "in_r²SCAN": {"bader_charge_without_and_with_the_hole_e": [-0.51, 0.01], "species'_gain_of_bader_electrons_with_the_hole": 0.54, "correction_for_the_hole's_images_already_included_eV": -0.02}}, {"line": "Cl 2p3/2", "atom": "Cl3", "which_is": "Cl in ZrCl4, bonded to Zr", "atoms_like_it_with_itself": 2, "bond_lengths_ang": {"Zr": [2.36]}, "height_over_the_clean_face's_outermost_heavy_atom_ang": 2.3, "binding_energy_eV": {"r²SCAN": 197.86, "RPBE": 197.94, "PBEsol": 197.93}, "shifts": [{"from": "free ZrCl4's Cl bonded to Zr", "eV": {"r²SCAN": -2.43, "RPBE": -2.48, "PBEsol": -2.34}, "initial-state_part_in_r²SCAN_eV": -0.43, "final-state_part_in_r²SCAN_eV": -2.0}], "in_r²SCAN": {"bader_charge_without_and_with_the_hole_e": [-0.59, 0.04], "species'_gain_of_bader_electrons_with_the_hole": 0.53, "range_of_the_like_atoms'_initial-state_shifts_from_this_one_eV": [0.0, 0.07], "correction_for_the_hole's_images_already_included_eV": -0.08}}, {"line": "Ir 4f7/2", "atom": "Ir4", "which_is": "surface Ir bonded to O and 9 Ir, and to Zr of the species", "atoms_like_it_with_itself": 1, "bond_lengths_ang": {"O": [2.12], "Ir": "2.62 to 2.85", "species Zr": [2.8]}, "height_over_the_clean_face's_outermost_heavy_atom_ang": -1.2, "binding_energy_eV": {"r²SCAN": 60.65, "RPBE": 60.66, "PBEsol": 60.66}, "shifts": [{"from": "the substrate's own line", "eV": {"r²SCAN": -0.16, "RPBE": -0.15, "PBEsol": -0.15}, "initial-state_part_in_r²SCAN_eV": -0.3, "final-state_part_in_r²SCAN_eV": 0.14}], "in_r²SCAN": {"bader_charge_without_and_with_the_hole_e": [-0.05, -0.19], "correction_for_the_hole's_images_already_included_eV": 0.0}}, {"line": "O 1s", "atom": "O5", "which_is": "surface O bonded to 3 Ir, and to Zr of the species", "atoms_like_it_with_itself": 1, "bond_lengths_ang": {"Ir": [2.12, 2.12, 2.12], "species Zr": [2.16]}, "height_over_the_clean_face's_outermost_heavy_atom_ang": 0.1, "binding_energy_eV": {"r²SCAN": 530.43, "RPBE": 530.53, "PBEsol": 530.76}, "in_r²SCAN": {"bader_charge_without_and_with_the_hole_e": [-0.99, -0.72], "correction_for_the_hole's_images_already_included_eV": 0.0}}, {"line": "Ir 4f7/2", "atom": "Ir6", "which_is": "surface Ir bonded to 9 Ir, and to Cl of the species", "atoms_like_it_with_itself": 2, "bond_lengths_ang": {"Ir": "2.70 to 2.75", "species Cl": [2.43]}, "height_over_the_clean_face's_outermost_heavy_atom_ang": -1.2, "binding_energy_eV": {"r²SCAN": 60.46, "RPBE": 60.47, "PBEsol": 60.49}, "shifts": [{"from": "the substrate's own line", "eV": {"r²SCAN": -0.34, "RPBE": -0.34, "PBEsol": -0.32}, "initial-state_part_in_r²SCAN_eV": -0.39, "final-state_part_in_r²SCAN_eV": 0.05}], "in_r²SCAN": {"bader_charge_without_and_with_the_hole_e": [0.09, -0.08], "correction_for_the_hole's_images_already_included_eV": 0.0}}], "agreement_of_the_functionals": {"shifts_whose_sign_they_agree_on": 5, "shifts_whose_sign_they_disagree_on": 0, "their_mean_span": "0.11 eV, or 7% of the shifts' mean size"}, "clean_face's_top_atoms'_binding_energies_in_r²SCAN_eV": ["O bonded to 3 Ir, 0.0 Å deep: 530.22", "Ir bonded to O and 9 Ir, 1.2 Å deep: 60.71", "Ir bonded to 9 Ir, 1.3 Å deep: 60.08", "Ir bonded to 12 Ir, 3.4 Å deep: 60.88"], "structure": {"about": "In Å, with z along the outward normal. The atoms with lines are numbered, and the rest of the species and the slab's nearest atoms follow.", "cell_ang": [[10.844, 0.0, 0.0], [-5.422, 9.391, 0.0], [0.0, 0.0, 22.0]], "atoms": ["Zr1 0.00 0.00 0.00", "Cl2 -1.19 -2.25 -0.33", "Cl3 -1.95 1.13 0.70", "Ir4 -0.03 0.02 -2.80", "O5 1.38 -0.80 -1.45", "Ir6 -1.30 -2.36 -2.75", "Cl 1.36 2.16 -0.33", "Cl 1.18 -0.68 1.90", "Ir 1.42 -2.44 -2.79", "Ir 2.82 -0.01 -2.79", "Ir 1.40 2.31 -2.75", "Ir -1.30 0.75 -4.98", "Ir -1.35 2.28 -2.76", "Ir -2.65 0.03 -2.76", "Ir -1.31 -3.92 -4.98", "Ir 0.04 -1.60 -5.00", "Ir 1.40 0.77 -5.00", "Ir -2.66 -1.60 -4.99", "Ir -2.73 -4.68 -2.76", "Ir 0.09 -4.71 -2.76", "Ir -4.04 -2.44 -2.75", "O -1.32 -5.50 -1.54", "O -4.03 -0.81 -1.54", "O -1.31 3.90 -1.54", "Ir 4.10 -2.37 -2.83"]}, "run_times": ["the ground state of a slab in VASP, in PBEsol and then RPBE and then r²SCAN (73 atoms): 1,937 s on 16 vCPUs (AMD EPYC).", "a core hole of a slab in VASP, in PBEsol and then RPBE and then r²SCAN, 6 runs (73 atoms): 1,835 to 4,394 s each on 16 vCPUs (AMD EPYC, Intel Xeon)."]}